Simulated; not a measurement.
{"material": "amorphous SiO₂/largely crystalline HfO₂ with an oxide layer of 75% Gd and 25% Lu", "family": "dipole layers between amorphous silica and largely crystalline hafnia", "design": {"dopant": "Gd", "codopant": "Lu", "share": 25}, "added_cations_1e14_per_cm2": {"Gd": 5.44, "Lu": 1.81}, "method": "Learned potentials made this structure. NEP89 quenched the two films, and PET-MAD relaxed them, and then, with every mass set to 25 u, melted the middle of the stack at 5000 K, held it at 3200 K for 4.5 ps, cooled it to 1400 K in 9 ps and then to 100 K, and relaxed it. r²SCAN in VASP at 420 eV (PAW, Γ point, dipole correction) then relaxed it for up to 12 steps, towards 0.12 eV/Å. Atoms tagged 0 stayed where the potentials put them, and those tagged 2 moved as one body. A threshold shift is the vacuum step of a blank, which is the same stack with a layer of HfO₂, less this stack's. The learned potential is poor for open 4f shells, so it melted Y in place of Gd, and only the DFT relaxation tells the two apart. There Gd is trivalent, with its 4f electrons held in the core, so their levels are left out of the gap. Our DFT code has no PAW file of Eu, Gd or Yb with 4f in the core, so VASP calculated these cells. The undoped ones are our DFT code's.", "check_against_measurements": "This method missed its check: for six elements, differences between mean shifts were 0.32 V off, where 0.25 was allowed and predicting no change gives 0.44. That supports a large change's direction, and not its size. The other quantities are unchecked. Measured with Gd alone, in other stacks: about −0.35 V from a cap of unknown dose, though +0.11 V without the gate's silicon overlayer (Caraveo-Frescas et al., Applied Physics Letters, 2012). No measured shift was compared for Lu.", "limits": "There is no silicon channel, gate metal or fixed charge, and the layer was put at the interface by hand. The potentials have no explicit long-range electrostatics. PET-MAD's energies favour large dipoles more than r²SCAN's do, so it probably exaggerates differences between layers. The slab's free faces can set its gap. The melt's height is fixed by an assumed volume for each oxide, which the added thickness mostly repeats.", "note": "This is one small glass. Its step scatters from glass to glass by 0.6 to 1.2 V, depending on the layer, so only the mean of many is a prediction. A state's shares are of its weight inside VASP's PAW spheres, and another division would give other shares.", "zero_of_the_shifts": "The blank only adds HfO₂ to HfO₂, which should shift nothing, yet its vacuum step lies 0.26 ± 0.05 V from that of the stack with no layer, for an unknown cause. So the zero of these shifts is unsure by about that much, and those from the blank were mostly more negative than the measured ones.", "threshold_shift_of_all_cells_V": {"mean": -0.464, "standard_error": 0.085, "cells": 128, "mean_from_the_stack_with_no_layer": -0.2}, "r2SCAN": {"vacuum_step_hafnia_less_silica_eV": -1.873, "slab_gap_eV": 4.052, "highest_filled_state_shares": {"O": 0.95, "Si": 0.0, "Hf": 0.0, "Lu": 0.01, "Gd": 0.03}, "lowest_empty_state_shares": {"O": 0.12, "Si": 0.0, "Hf": 0.87, "Lu": 0.0, "Gd": 0.0}, "threshold_shift_V": 0.233, "largest_force_left_eV_per_angstrom": 0.083, "dopants": {"Gd": {"effective_coordination_number": 5.35, "oxygen_bond_angstrom": 2.286, "share_of_its_oxygens_on_Si": 0.44, "share_of_its_oxygens_on_Hf": 0.52}, "Lu": {"effective_coordination_number": 5.09, "oxygen_bond_angstrom": 2.19, "share_of_its_oxygens_on_Si": 0.45, "share_of_its_oxygens_on_Hf": 0.55}}, "Si_O_Si_bridges": 42, "oxygens_on_one_Si": 12, "O_O_bonds": 0}, "structure_from_the_learned_potentials": {"cell_angstrom": [10.5, 10.5, 29.0], "elements": "O O Si O Si O Si O O O O Si O Si O O Si O O O O O O Si O O O O Si O O O Si Si Si O O Si O O Si O Si O O Si Si O O Si O Si Si O Si Si O O O O O O O O O O O Si O O Si Si O O Hf Hf O O O Hf Hf O O O O Hf Hf O Hf O Hf Hf O O O O O O O Hf Hf O O O O O O O O O Hf Hf O O O Hf Hf O O Hf O Hf O O O O Hf O Hf Hf O Hf Hf O O O O O Hf O Hf O O O O O O O Lu Gd O O O Gd Gd Lu Gd Gd O O Gd O O O", "tags": "00001100111011010101000000110000100001011011001110101111010001100100101011122122111212212221211121221111211112211212122221222111222112221212122111111111111111111111", "positions_angstrom": [[2.664, 7.051, 7.388], [5.564, 3.476, 7.86], [6.219, 0.589, 6.889], [2.446, 10.055, 8.799], [4.134, 3.075, 11.749], [8.118, 5.366, 12.229], [6.163, 3.412, 6.359], [1.375, 8.033, 5.355], [6.671, 8.983, 16.527], [6.502, 6.667, 9.857], [2.321, 7.827, 12.274], [8.824, 4.387, 7.177], [5.132, 6.491, 12.198], [6.072, 10.031, 15.532], [7.292, 1.156, 8.002], [1.438, 5.76, 10.736], [5.41, 6.345, 5.866], [3.999, 7.118, 9.761], [6.736, 7.254, 5.556], [9.903, 0.038, 9.341], [0.376, 8.959, 7.607], [8.032, 5.595, 7.857], [9.531, 3.603, 8.417], [0.558, 3.048, 8.439], [3.46, 4.846, 8.438], [6.916, 9.828, 6.155], [4.302, 1.5, 11.995], [7.862, 7.994, 11.965], [0.179, 8.973, 6.008], [4.008, 6.889, 5.171], [3.392, 2.081, 8.46], [5.607, 4.732, 5.542], [1.294, 4.212, 11.209], [7.649, 8.38, 6.347], [3.836, 6.4, 8.315], [9.908, 4.815, 6.036], [5.872, 1.86, 5.892], [8.815, 6.718, 11.628], [5.21, 6.528, 7.464], [0.878, 8.424, 10.148], [8.546, 0.056, 13.792], [7.77, 8.082, 7.957], [5.282, 7.219, 10.761], [9.008, 6.689, 9.997], [9.162, 8.438, 5.709], [3.307, 0.58, 7.837], [7.812, 6.779, 8.91], [10.289, 7.059, 12.199], [5.339, 9.649, 14.132], [0.934, 4.253, 5.931], [2.617, 3.683, 12.026], [4.21, 3.451, 8.723], [8.303, 0.693, 9.366], [8.348, 1.914, 10.412], [0.773, 9.592, 9.027], [7.09, 9.314, 11.429], [0.987, 2.714, 5.309], [4.63, 3.531, 10.286], [1.383, 4.032, 7.46], [1.86, 5.415, 5.298], [4.829, 0.07, 7.585], [1.098, 3.187, 9.946], [7.481, 9.917, 10.001], [2.594, 0.757, 6.382], [7.766, 3.491, 6.378], [0.189, 3.918, 12.355], [0.278, 0.039, 5.502], [2.464, 6.873, 5.768], [7.483, 10.446, 12.54], [0.528, 1.597, 7.691], [1.163, 7.307, 11.318], [1.073, 1.298, 6.161], [10.409, 4.994, 18.165], [1.874, 3.007, 16.648], [8.984, 5.215, 19.691], [2.396, 8.767, 23.408], [0.926, 8.77, 22.014], [7.701, 6.208, 15.332], [8.896, 8.778, 21.807], [2.398, 1.765, 23.407], [0.614, 7.18, 18.377], [10.134, 3.424, 20.132], [8.192, 6.261, 18.158], [1.25, 0.018, 23.828], [7.422, 0.433, 15.014], [2.397, 5.263, 23.405], [10.314, 3.516, 22.292], [10.02, 0.23, 20.079], [7.65, 5.268, 23.392], [3.695, 7.015, 23.778], [5.06, 7.017, 22.302], [3.713, 1.884, 19.732], [3.694, 0.016, 23.783], [5.1, 5.142, 18.002], [2.574, 8.111, 15.259], [7.606, 3.896, 16.912], [8.897, 1.767, 21.81], [7.247, 1.546, 18.472], [0.929, 5.265, 22.009], [5.058, 0.017, 22.305], [0.977, 3.265, 18.368], [9.97, 3.911, 15.374], [4.529, 0.011, 20.01], [2.109, 1.284, 18.729], [3.642, 8.771, 21.822], [3.225, 2.049, 14.639], [10.226, 6.839, 20.115], [4.978, 3.512, 20.15], [4.459, 2.301, 17.913], [6.172, 8.768, 22.009], [5.061, 3.516, 22.302], [6.266, 3.32, 18.296], [7.62, 3.729, 19.763], [6.174, 1.765, 22.015], [7.226, 3.124, 14.032], [10.315, 7.017, 22.291], [9.164, 5.453, 16.358], [8.947, 7.02, 23.76], [6.504, 0.015, 23.827], [7.649, 8.768, 23.394], [8.9, 5.269, 21.807], [3.834, 5.235, 19.557], [1.25, 3.517, 23.829], [8.945, 0.02, 23.77], [3.646, 1.764, 21.821], [2.463, 3.678, 19.638], [0.604, 10.427, 18.397], [0.24, 6.778, 16.347], [7.652, 1.766, 23.398], [10.312, 0.02, 22.295], [3.694, 3.512, 23.778], [3.813, 8.685, 19.471], [8.765, 1.846, 19.682], [6.174, 5.268, 22.008], [6.505, 3.52, 23.823], [1.252, 7.014, 23.823], [4.652, 6.998, 20.198], [8.945, 3.519, 23.763], [3.237, 6.576, 16.266], [3.646, 5.263, 21.822], [3.128, 1.388, 16.477], [0.928, 1.768, 22.013], [6.506, 7.019, 23.822], [10.222, 8.871, 17.567], [1.562, 0.052, 16.466], [9.358, 1.462, 13.695], [4.997, 3.713, 12.965], [2.434, 6.184, 18.301], [0.545, 8.797, 15.497], [6.349, 6.986, 17.017], [2.517, 5.265, 15.076], [1.835, 8.813, 19.081], [5.07, 0.717, 16.03], [8.494, 2.34, 15.704], [8.663, 3.058, 12.2], [5.233, 1.676, 13.838], [6.37, 5.284, 13.719], [4.028, 8.025, 13.495], [10.017, 1.796, 17.97], [5.527, 8.795, 11.264], [1.555, 3.604, 14.382], [4.956, 6.596, 15.206], [9.495, 9.376, 14.24], [4.349, 8.023, 17.711]]}, "structure_after_r2SCAN": {"cell_angstrom": [10.5, 10.5, 29.0], "elements": "O O Si O Si O Si O O O O Si O Si O O Si O O O O O O Si O O O O Si O O O Si Si Si O O Si O O Si O Si O O Si Si O O Si O Si Si O Si Si O O O O O O O O O O O Si O O Si Si O O Hf Hf O O O Hf Hf O O O O Hf Hf O Hf O Hf Hf O O O O O O O Hf Hf O O O O O O O O O Hf Hf O O O Hf Hf O O Hf O Hf O O O O Hf O Hf Hf O Hf Hf O O O O O Hf O Hf O O O O O O O Lu Gd O O O Gd Gd Lu Gd Gd O O Gd O O O", "tags": "00001100111011010101000000110000100001011011001110101111010001100100101011122122111212212221211121221111211112211212122221222111222112221212122111111111111111111111", "positions_angstrom": [[2.664, 7.051, 7.388], [5.564, 3.476, 7.86], [6.219, 0.589, 6.889], [2.446, 10.055, 8.799], [4.102, 3.096, 11.724], [8.103, 5.396, 12.216], [6.163, 3.412, 6.359], [1.375, 8.033, 5.355], [6.618, 9.146, 16.629], [6.505, 6.678, 9.848], [2.286, 7.887, 12.271], [8.824, 4.387, 7.177], [5.115, 6.513, 12.162], [6.108, 10.14, 15.534], [7.292, 1.156, 8.002], [1.446, 5.805, 10.705], [5.41, 6.345, 5.866], [3.996, 7.144, 9.746], [6.736, 7.254, 5.556], [9.903, 0.045, 9.32], [0.376, 8.959, 7.607], [8.032, 5.595, 7.857], [9.531, 3.603, 8.417], [0.558, 3.048, 8.439], [3.46, 4.846, 8.438], [6.916, 9.828, 6.155], [4.298, 1.522, 11.959], [7.859, 8.025, 11.957], [0.179, 8.973, 6.008], [4.008, 6.889, 5.171], [3.392, 2.081, 8.46], [5.607, 4.732, 5.542], [1.284, 4.257, 11.161], [7.649, 8.38, 6.347], [3.836, 6.4, 8.315], [9.908, 4.815, 6.036], [5.872, 1.86, 5.892], [8.808, 6.743, 11.626], [5.21, 6.528, 7.464], [0.858, 8.447, 10.145], [8.589, 0.106, 13.747], [7.77, 8.082, 7.957], [5.285, 7.246, 10.732], [9.009, 6.699, 9.998], [9.162, 8.438, 5.709], [3.307, 0.58, 7.837], [7.818, 6.781, 8.903], [10.285, 7.072, 12.198], [5.384, 9.731, 14.137], [0.934, 4.253, 5.931], [2.588, 3.703, 11.985], [4.21, 3.451, 8.723], [8.311, 0.693, 9.34], [8.365, 1.92, 10.375], [0.775, 9.604, 9.017], [7.096, 9.349, 11.421], [0.987, 2.714, 5.309], [4.629, 3.561, 10.279], [1.383, 4.032, 7.46], [1.86, 5.415, 5.298], [4.829, 0.07, 7.585], [1.103, 3.195, 9.937], [7.487, 9.923, 9.986], [2.594, 0.757, 6.382], [7.766, 3.491, 6.378], [0.162, 3.992, 12.294], [0.278, 0.039, 5.502], [2.464, 6.873, 5.768], [7.493, 10.502, 12.518], [0.528, 1.597, 7.691], [1.15, 7.339, 11.306], [1.073, 1.298, 6.161], [10.368, 5.054, 18.0], [1.871, 3.04, 16.538], [8.954, 5.289, 19.513], [2.297, 8.856, 23.216], [0.827, 8.859, 21.822], [7.731, 6.413, 15.187], [8.798, 8.867, 21.615], [2.299, 1.854, 23.215], [0.538, 7.285, 18.222], [10.064, 3.486, 19.955], [8.235, 6.379, 18.008], [1.152, 0.108, 23.636], [7.515, 0.412, 15.011], [2.298, 5.352, 23.213], [10.215, 3.606, 22.1], [9.941, 0.327, 19.894], [7.552, 5.358, 23.2], [3.596, 7.105, 23.586], [4.961, 7.107, 22.11], [3.651, 1.986, 19.564], [3.595, 0.105, 23.591], [4.974, 5.249, 17.841], [2.586, 8.149, 15.196], [7.427, 4.134, 16.707], [8.798, 1.857, 21.618], [7.283, 1.744, 18.108], [0.83, 5.355, 21.817], [4.959, 0.106, 22.112], [0.929, 3.339, 18.205], [9.911, 3.976, 15.31], [4.46, 0.106, 19.84], [2.048, 1.358, 18.613], [3.544, 8.86, 21.63], [3.212, 2.056, 14.532], [10.173, 6.91, 19.957], [4.913, 3.619, 19.982], [4.414, 2.399, 17.774], [6.073, 8.858, 21.816], [4.962, 3.606, 22.11], [6.183, 3.467, 18.115], [7.564, 3.826, 19.553], [6.076, 1.855, 21.823], [7.143, 3.076, 13.981], [10.217, 7.107, 22.098], [9.143, 5.575, 16.195], [8.848, 7.11, 23.568], [6.405, 0.104, 23.634], [7.55, 8.858, 23.202], [8.801, 5.359, 21.615], [3.738, 5.335, 19.412], [1.151, 3.607, 23.636], [8.847, 0.109, 23.578], [3.548, 1.853, 21.629], [2.406, 3.76, 19.467], [0.567, 10.506, 18.234], [0.224, 6.868, 16.206], [7.553, 1.856, 23.206], [10.213, 0.109, 22.103], [3.596, 3.602, 23.586], [3.734, 8.781, 19.324], [8.711, 1.936, 19.478], [6.076, 5.358, 21.816], [6.406, 3.61, 23.631], [1.154, 7.104, 23.631], [4.584, 7.089, 20.031], [8.846, 3.608, 23.571], [3.235, 6.606, 16.189], [3.547, 5.353, 21.629], [3.122, 1.443, 16.346], [0.829, 1.858, 21.821], [6.407, 7.108, 23.629], [10.191, 8.973, 17.388], [1.558, 0.112, 16.338], [9.381, 1.525, 13.695], [4.935, 3.746, 12.948], [2.352, 6.285, 18.194], [0.582, 8.846, 15.349], [6.343, 7.086, 16.924], [2.511, 5.3, 15.009], [1.756, 8.902, 18.939], [5.131, 0.89, 15.936], [8.414, 2.391, 15.747], [8.642, 3.072, 12.17], [5.269, 1.723, 13.77], [6.339, 5.306, 13.681], [4.053, 8.105, 13.436], [9.986, 1.881, 17.803], [5.53, 8.821, 11.258], [1.518, 3.626, 14.285], [4.95, 6.647, 15.133], [9.567, 9.412, 14.083], [4.257, 8.125, 17.588]]}, "run_times": ["melt and quench of 2 cells with the learned potential PET-MAD, 64 runs (164 atoms): 1,991 to 5,593 s each on 4 vCPUs (AMD EPYC, Intel Xeon).", "r²SCAN relaxation in VASP, 128 runs (164 atoms): 2,190 to 6,919 s each on 16 vCPUs (AMD EPYC, Intel Xeon).", "a step, with no result as it stopped with an error, 8 runs: 3,705 to 4,633 s each on 16 vCPUs (AMD EPYC, Intel Xeon)."]}